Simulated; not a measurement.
{"formula": "SrAu2(SO4)4", "space_group": "C2/m", "property": "refractive index and optical absorption", "method": {"name": "r²SCAN by independent particles, moved to HSE06's gap, without excitons, local fields, phonons or spin–orbit coupling", "program": "dft", "known_error": "In our tests on 54 crystals with direct gaps over 1.2 eV, it missed the refractive index measured below the gap by 3% on average, while Abbe numbers were about a quarter too high, and absorption near the edge was often only half the measured."}, "notes": ["Local fields, which are strong in a molecule or a molecular ion, would lower the index most along its bonds, and can halve the birefringence. If p, d or f levels of Au form a band edge, spin–orbit coupling mixes them, which can brighten a weak or forbidden transition, though not one that parity forbids, and can shrink the spread between polarisations.", "If this gap lies between the filled and the empty d levels of Au, excitations within that shell can absorb light far below it.", "The onsets share the error of HSE06's gap. In our one test on a compound with trivalent Cu, Ag or Au, the mixed-valent AgO, HSE06's gap was a few tenths of an eV narrower than the measured one, though it often overstates other metals' gaps between d levels.", "Coordinates of k are in the reciprocal axes of the conventional cell.", "The remaining notes are on the crystal's structure and ground state.", "In our tests on compounds of Rh, Ir, Pd, Pt or Au with oxygen or a halogen, the gap in r²SCAN was typically 30 to 50% narrower than HSE06's, which may itself be too wide."], "caution": "Some of these results are doubtful; see the notes after them.", "structure": {"cell": {"a": 9.389, "b": 9.043, "c": 8.903, "beta": 111.69}, "sites": [["Sr", "2a", 0, 0, 0], ["Au", "2c", 0, 0, 0.5], ["Au", "2d", 0, 0.5, 0.5], ["S", "8j", 0.1609, 0.2493, 0.7351], ["O", "8j", 0.0186, 0.348, 0.6692], ["O", "8j", 0.1375, 0.1608, 0.8582], ["O", "8j", 0.1642, 0.152, 0.595], ["O", "8j", 0.2009, 0.1639, 0.2181]], "relaxed_in": "r²SCAN", "starting_structure": "a guess, made by putting other elements into another crystal's structure, and relaxing or resizing it with learned potentials"}, "values": {"refractive_index_at_long_wavelengths": 1.79, "electronic_permittivity": 3.22, "refractive_index_at_589_nm": 1.86, "refractive_index_at_589_nm_by_polarisation": {"at 21° from a": 1.66, "at 43° from c": 1.91, "along b": 1.99}, "birefringence_at_long_wavelengths": 0.265, "birefringence_at_589_nm": 0.329, "abbe_number": 15, "onset_of_direct_absorption_at_1_per_μm_eV": 3.83, "onset_above_band_gap_eV": 0.23, "onset_of_direct_absorption_at_10_per_μm_eV": 4.1, "direct_absorption_at_589_nm_per_μm": 0, "efficiency_of_an_ideal_solar_cell_0.5_μm_thick_by_direct_absorption_percent": 0.3}, "ground_state": {"method": "r²SCAN", "program": "dft", "energy_above_hull_meV_per_atom": 0, "magnetic_order": "none"}, "notes_on_the_results": {"notes": ["Every transition is moved up by 1.29 eV, which makes the least direct gap 3.62 eV, as in HSE06. That is also its band gap, to within 0.02 eV.", "The transition across r²SCAN's least direct gap, at the zone-boundary point k = (0, 0, 0.5), is forbidden or nearly so: its Kane energy 2|p|²/m is under 0.01 eV. The first transition at that point whose mean Kane energy is 1 eV or more lies 0.95 eV higher.", "Some polarisation reaches 1 per μm at 3.79 eV, and at 4.14 eV all of them do, a spread of 0.36 eV. The first polarisation lies at 45° from c and the last at 3° from a, 70° apart. In between, the strongest absorption falls back to 2.0 per μm, at 4.05 eV.", "Up to 11 eV, the mean ε₂, smoothed by 0.1 eV, has peaks of 9.2 at 4.4 eV, 1.5 at 5.9 eV and 1.2 at 7.3 eV.", "Spin–orbit coupling, which is left out, widens the least direct gap by 0.07 eV, and may move the onsets by as much.", "In hindsight, the test on AgO probably shows no error of HSE06's."]}, "run_times": {"this_property": ["HSE06 single point with band energies (23 atoms, 45 k-points, bands at 6 k-points): 33 s on 16 vCPUs (AMD EPYC).", "r²SCAN single point with independent-particle optics (23 atoms, 45 k-points, 163 bands, k·p interpolation between the k-points): 96 s on 4 vCPUs (AMD EPYC).", "r²SCAN single point with independent-particle optics (23 atoms, 45 k-points, 1 k-point for the optics, 39 empty bands): 22 s on 4 vCPUs (AMD EPYC).", "Together these used 17 vCPU-minutes."]}}